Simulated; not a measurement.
{"formula": "LaAg5Cl8", "space_group": "I-4", "property": "Bader charges", "method": {"name": "r²SCAN, with Bader's analysis of the density", "program": "our DFT code", "known_error": "In our tests on over 100 crystals, our DFT code's and VASP's mean charges of an element differed by 0.01 e in the median, and by about 0.3 e at most, in perchlorates, where our DFT code's match a calculation with all the electrons."}, "notes": ["A Bader charge is not an oxidation state: in a salt it's usually smaller, and in an alloy it also counts how the atoms share the space.", "Our own script averages the atoms' charges, and gives any maximum of the density on a bond between two like atoms of a non-metal or metalloid to those atoms.", "The remaining notes are on the crystal's structure and ground state.", "r²SCAN puts Cu's and Ag's filled d levels too high, so such a compound's gap is typically 1 to 2 eV too narrow, and can close."], "structure": {"cell": {"a": 8.767, "c": 8.317}, "sites": [["Ag", "2a", 0, 0, 0], ["Ag", "8g", 0.1188, 0.2465, 0.6498], ["La", "2c", 0, 0.5, 0.25], ["Cl", "8g", 0.0261, 0.3029, 0.9456], ["Cl", "8g", 0.0475, 0.1946, 0.3383]], "relaxed_in": "r²SCAN", "starting_structure": "a calculated one from the Alexandria database"}, "values": {"mean_charges_e": {"Ag": 0.63, "La": 2.12, "Cl": -0.66}, "mean_basin_volumes_Å3": {"Ag": 19.9, "La": 19.9, "Cl": 25.0}}, "ground_state": {"method": "r²SCAN", "program": "our DFT code", "energy_above_hull_meV_per_atom": 37, "magnetic_order": "none"}, "run_times": {"this_property": ["Our DFT code, r²SCAN single point with Bader charges (14 atoms, 108 k-points): 36 s on 4 vCPUs (Intel Xeon)."]}}